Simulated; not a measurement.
{"defect": "F in place of O", "place": "2.0 Å from the electrode's outer plane at interface 1", "stack": "monoclinic ZrO₂(010) between TiN(001) electrodes with 5.5 more O per nm²", "series": ["F in place of O, in a stack of monoclinic ZrO₂(010) between TiN(001) electrodes with 5.5 more O per nm², by its depth", "Impurities in place of O at interface 1, in a stack of monoclinic ZrO₂(010) between TiN(001) electrodes with 5.5 more O per nm², by the element", "F in place of O at the interface, for monoclinic ZrO₂ between electrodes, by the electrode"], "model": "The clean cell has 300 atoms and an area of 108 Å², with sides of 10.7 and 10.8 Å. It repeats the electrode and the oxide with no vacuum, so it's a shorted capacitor with two interfaces, whose outer planes of metal are 22.0 Å apart. The electrode is 5 atomic planes of rock-salt TiN(001). It's strained by +3.3% and −2.3% in the plane, to fit the oxide, which has r²SCAN's lattice. The oxide has 6 O atoms beyond its formula for each interface. From interface 1 to 2, its planes of 8 cations have 14, 16, 16, 16, 16, 16, 16 and 14 O atoms before, between and after them. The learned potential PET-MAD annealed its faces from 2200 K, with springs that kept the electrode whole and the layers from mixing. r²SCAN took the lowest of 3 such stacks, tried 14 local disturbances on it (none of the last round lowered it by over 0.06 eV), and relaxed its atoms and period. It is one model, and a real interface has many structures.", "method": "Plane-wave PAW DFT, with waves that fade out about a cutoff of 510 eV and end at 561, a shifted 2×2×1 k-mesh and 0.2 eV of Gaussian smearing, extrapolated to none. The meta-GGA r²SCAN relaxed all the atoms. The screened hybrid HSE06, the meta-GGA LAK and the GGA PBEsol are single points on its structures. Each functional's last run had a search for lower electronic states, and a free spin unless a note says otherwise. A hybrid gives the oxide the widest gap of these, and is the least suited to the metal. The learned potential PET-MAD relaxed 14 starts at this site. r²SCAN relaxed 3 of the resulting forms. Before r²SCAN's lowest form was chosen, another learned potential relaxed 64 distortions of the best so far, and r²SCAN relaxed 2 of the new forms that it gave. The lattice is the clean stack's. Every formation energy includes r²SCAN's step to a 4×4×1 mesh, which is +0.05 eV. The oxide's band edges are its bulk's in the same functional, lined up by the potential at its inner atoms. The cell is neutral, so any charge on the defect comes from the electrodes, whose Fermi level sets it. Every value is for this cell's 9.2 × 10¹³ defects per cm², with no correction to a lone defect. Inside the oxide that density favours smaller charges, lowers a positive defect's levels and raises a negative one's. No value has vibrations or temperature.", "known_errors": "Against 10 measured barriers for electrons, in stacks with stoichiometric interfaces, HSE06 was 1.34 eV off on average (42% of their size), mostly too low. That failed our check, as it did no better between like cases than predicting no change. Against 8 measured barriers for electrons, in stacks with oxidised interfaces, HSE06 was 0.80 eV off on average (25% of their size), mostly too low. That failed our check, as it did no better between like cases than predicting no change. A defect's shift of the barrier had the measured sign in 9 of 9 cases in HSE06, as a median over sites, though 7 of those medians were under 0.1 eV. No formation energy or size of a shift was checked. Where this model's barriers differ from a real gate's, a defect inside the oxide can take another charge there, and its energy differs by about its charge times that. In r²SCAN, doubling the cell's area (at one k-point) lowered the formation energies of charged defects inside the oxide by 0.07 to 0.21 eV in HfO₂ (four cases, averaging 3.5% of their mean size) and by 0.4 to 0.5 eV in SiO₂ (three, 23%). It moved two in amorphous Al₂O₃ by −0.1 and +0.7 eV, the second of which had rebuilt the small cell's glass, and two at an interface by up to 0.06 eV. A harder search, from other random starts, agreed within 0.02 eV in 22 of 23 sampled cases, and lowered one O vacancy in a glass by 1.4 eV (23%). Both used only PET-MAD. Further starts from another learned potential lowered 5 of 50 cases by over 0.1 eV, by a median of 0.4 eV (19%) and up to 4.8, and the method says whether this case had those. No search annealed, so a lower form can still be missed, above all in a glass.", "notes": ["The barrier's shift is this form's, and not the defect's in general. In r²SCAN another form is 0.03 eV higher, and at this cell's density shifts it by +0.18 eV instead of −0.11."], "conventions": "A formation energy exchanges atoms with F₂ molecules and O₂ molecules. Edges and peaks count from the Fermi level, and the near atoms' places from the defect, with z rising through the oxide from interface 1 to 2. The barrier runs from the Fermi level to the oxide's conduction edge. The bands' shift fades towards a far electrode because the two are shorted. The barrier's shift follows that of the bands back to the nearer interface, and a positive one raises the electrode's effective work function. A peak is one in the density of Kohn–Sham states on the oxide's atoms near the defect, between −5 and +2.8 eV, and isn't a charge transition level. An orbital of both spins that lay wholly on those atoms would count as two states.", "the_site_in_the_clean_stack_in_r²SCAN": [{"atom": "O124", "bonds_angstrom": ["Ti 1.91", "Zr 2.08", "Zr 2.36"], "bader_charge": -1.25}], "formation_energy_eV": {"HSE06": -0.8, "LAK": -0.87, "r²SCAN": -0.83, "PBEsol": -0.8}, "electron_barrier_of_the_clean_interface_eV": {"HSE06": 1.68, "LAK": 1.42, "r²SCAN": 1.39, "PBEsol": 1.18}, "shift_of_that_barrier_eV": {"HSE06": -0.11, "LAK": -0.11, "r²SCAN": -0.11, "PBEsol": -0.1}, "agreement_of_the_functionals": {"formation_energy": "the same sign in all, with a spread of 0.07 eV, or 8% of its mean size", "shift_of_the_barrier": "the same sign in all, with a spread of 0.01 eV, or 9% of its mean size"}, "relaxed_structure": {"r²SCAN": {"bonds_angstrom": {"F301": {"Ti114": 2.08, "Zr136": 2.14, "Zr130": 2.64}}, "largest_move_of_a_host_atom_angstrom": {"within 5 Å": 0.22, "beyond": 0.1}, "near_atoms_angstrom": {"F301": [0.0, 0.0, 0.0], "Ti114": [0.47, -0.89, -1.82], "Zr136": [-1.65, -0.27, 1.34], "O294": [1.24, -1.99, -0.41], "O142": [-0.16, 1.18, 2.35], "Zr130": [1.16, 2.16, 0.98], "O291": [-2.38, 1.14, -0.17], "O289": [-0.28, 2.66, -0.34], "N102": [0.68, 1.37, -2.23], "O293": [2.58, 1.01, -0.11], "N116": [-1.71, -0.28, -2.18], "O152": [-0.3, -1.41, 2.45], "Ti118": [-1.34, 1.84, -1.74], "O128": [-2.38, -1.86, 0.0], "O139": [2.43, -1.07, 2.13], "N109": [2.44, -1.05, -2.26], "Zr131": [1.77, -2.75, 1.3]}}}, "other_minima_without_the_electronic_search": {"r²SCAN": [{"eV_higher": 0.28, "bonded_to": "two Zr and one Ti"}]}, "electrons": {"HSE06": {"oxide_edges_nearest_the_defect_in_the_clean_stack_eV": {"valence": -3.53, "conduction": 1.68}, "those_edges_as_the_layer_of_defects_shifts_them_eV": {"valence": -3.63, "conduction": 1.58}, "peaks_that_it_adds_in_that_gap": "none found", "bader_electrons_gained_by_the_electrode": 0.36, "bader_charges": {"F301": -0.81, "Ti114": 2.18, "Zr136": 2.75, "Zr130": 2.71}, "their_changes_from_the_clean_stack": {"Ti114": -0.04, "Zr136": 0.01, "Zr130": -0.01}, "spin_on_the_near_atoms_muB": 0.0, "shift_of_the_oxide's_bands_eV_by_distance_from_that_interface": {"5 Å": -0.09, "8 Å": -0.08, "11 Å": -0.05, "14 Å": -0.04, "18 Å": -0.02}}, "LAK": {"oxide_edges_nearest_the_defect_in_the_clean_stack_eV": {"valence": -2.86, "conduction": 1.42}, "those_edges_as_the_layer_of_defects_shifts_them_eV": {"valence": -2.96, "conduction": 1.33}, "peaks_that_it_adds_in_that_gap": "none found", "bader_electrons_gained_by_the_electrode": 0.36, "bader_charges": {"F301": -0.81, "Ti114": 2.16, "Zr136": 2.74, "Zr130": 2.7}, "their_changes_from_the_clean_stack": {"Ti114": -0.04, "Zr136": 0.01, "Zr130": -0.01}, "spin_on_the_near_atoms_muB": 0.0, "shift_of_the_oxide's_bands_eV_by_distance_from_that_interface": {"5 Å": -0.09, "8 Å": -0.08, "11 Å": -0.05, "14 Å": -0.03, "18 Å": -0.02}}, "r²SCAN": {"oxide_edges_nearest_the_defect_in_the_clean_stack_eV": {"valence": -2.76, "conduction": 1.39}, "those_edges_as_the_layer_of_defects_shifts_them_eV": {"valence": -2.85, "conduction": 1.3}, "peaks_that_it_adds_in_that_gap": "none found", "bader_electrons_gained_by_the_electrode": 0.35, "bader_charges": {"F301": -0.79, "Ti114": 2.11, "Zr136": 2.71, "Zr130": 2.67}, "their_changes_from_the_clean_stack": {"Ti114": -0.04, "Zr136": 0.01, "Zr130": -0.01}, "spin_on_the_near_atoms_muB": 0.0, "shift_of_the_oxide's_bands_eV_by_distance_from_that_interface": {"5 Å": -0.09, "8 Å": -0.08, "11 Å": -0.05, "14 Å": -0.03, "18 Å": -0.02}}, "PBEsol": {"oxide_edges_nearest_the_defect_in_the_clean_stack_eV": {"valence": -2.41, "conduction": 1.18}, "those_edges_as_the_layer_of_defects_shifts_them_eV": {"valence": -2.49, "conduction": 1.1}, "peaks_that_it_adds_in_that_gap": "none found", "bader_electrons_gained_by_the_electrode": 0.31, "bader_charges": {"F301": -0.77, "Ti114": 2.0, "Zr136": 2.59, "Zr130": 2.55}, "their_changes_from_the_clean_stack": {"Ti114": -0.04, "Zr136": 0.01, "Zr130": 0.0}, "spin_on_the_near_atoms_muB": 0.0, "shift_of_the_oxide's_bands_eV_by_distance_from_that_interface": {"5 Å": -0.08, "8 Å": -0.07, "11 Å": -0.05, "14 Å": -0.03, "18 Å": -0.02}}}, "run_times": ["search of the defect's forms with the learned potential PET-MAD (300 atoms): 181 s on 16 vCPUs (AMD EPYC).", "relaxation with r²SCAN, 6 runs (300 atoms): 106 to 615 s each on 16 vCPUs (AMD EPYC).", "single point with r²SCAN, 4 runs (300 atoms): 220 to 1,023 s each on 32 vCPUs (AMD EPYC).", "relaxations with a learned potential, and not DFT (300 atoms): 19 s on one shared H100.", "single point with HSE06, 2 runs (300 atoms): 234 to 459 s each on one H200.", "single point with LAK, 2 runs (300 atoms): 577 to 1,242 s each on 32 vCPUs (AMD EPYC).", "single point with PBEsol, 2 runs (300 atoms): 418 to 837 s each on 32 vCPUs (AMD EPYC)."]}